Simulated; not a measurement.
{"property": "capture of carriers at a defect's level", "host": "β-Ga₂O₃", "formula": "Ga2O3", "space_group": "C2/m", "defect": "Be on a site of Ga next to Li on a site of Ga", "symbol": "Be_Ga–Li_Ga", "level": "(+2/+1)", "lies_on": "site 1 of Ga's 2 kinds (4 O at a mean 1.84 Å in the crystal) and site 1 of Ga's 2 kinds (4 O at a mean 1.84 Å in the crystal)", "series": ["Capture at the levels of Be_Ga–Li_Ga in β-Ga₂O₃", "Capture at the (+2/+1) level of Be_Ga in β-Ga₂O₃, alone and with a neighbouring defect", "Capture at the (+2/+1) level of Li_Ga in β-Ga₂O₃, alone and with a neighbouring defect"], "method": "Every value is calculated by DFT, and not measured, in our plane-wave PAW DFT code. Each is under its method's name: the screened hybrid HSE06; DD-r²SCAN, which is r²SCAN with a share of 1/ε∞ = 0.265 of unscreened exact exchange; the middle-range hybrid HISS; or plain r²SCAN, whose gap is too narrow. The cell has 170 sites, on r²SCAN's lattice, with one mean-value k-point and smooth cutoffs centred on 510 eV (HSE06 and HISS) and 540 eV (DD-r²SCAN and r²SCAN). Each charge's start came from a search of many sites, shapes and spins in r²SCAN and HSE06, on an earlier build. HSE06 relaxed those starts. To find two states that a downhill path joins, one charge's structure is then given the other charge and relaxed. Each method relaxed both states at those spins, and followed each along the line through the minima, with closed shells kept unpolarised. Lower electronic states were searched for at both minima's structures, and not at the other points. The points take a looser SCF tolerance than the default, which moved a test's energy by under 0.2 meV. Where the carrier leaves its orbital on the defect, the difference of the two curves is extended as a straight line. Levels have Kumagai and Oba's correction (Phys. Rev. B 89, 195205), and count from that method's own band edges. The ions beyond the cell are added, as a second vibration that a point charge displaces, to the relaxation energies, Huang–Rhys factors, light, barriers and cross-sections. Cross-sections follow Alkauskas, Yan and Van de Walle (Phys. Rev. B 90, 075202), on each method's anharmonic curves. All take HSE06's electron–phonon coupling with the bands within 26 meV of the edge, uncorrected for the cell's charge, and a point charge's Sommerfeld factor at HSE06's harmonic mean mass. That analysis is by our own code. There is no spin–orbit coupling, dispersion term, vibrational entropy or narrowing of the gap by vibrations.", "lab_check": {"result": "This kind missed most of the marks that were set before it was compared with measurements. Only its levels passed. The figures are HSE06's, mostly for Si, Ge and GaN, and no gate oxide or silicon nitride was checked.", "levels": "Passed in HSE06 and DD-r²SCAN, and missed in the other two. 55 of 57 were found, and missed by 0.13 eV on average (10% of the gap), and by up to 0.67. DD-r²SCAN's missed by 0.13, HISS's by 0.18 and r²SCAN's by 0.28. Differences within a host missed by 0.14 eV, which is 90% of their mean size, though those over 0.2 eV had the right sign in 93% of pairs. The only three in oxides (Ga₂O₃ and ZnO) were all about 0.4 eV too shallow (34 to 71% of their depth). HSE06's gaps of GaN and AlN are 8% too narrow, and the other hybrids' 5 to 16% too wide. Oxides' gaps may be further off.", "relaxation_energies": "Missed. 20 were too large by 0.17 eV on average (53% of the measured mean), as an offset and not a factor, and the other hybrids' were larger still. In GaN about 0.07 eV of that comes from how the measured ones are defined. Changes within a host were good to 28%, and those over 0.1 eV had the right sign in 96% of pairs. Ten phonon energies were 37% too low, largely as they leave out the ions beyond the cell.", "light": "Missed. All 16 energies were too low, by 0.45 eV on average (17%; DD-r²SCAN's missed by 12% and HISS's by 11%) and by up to 1.3 in ZnO, though changes over 0.2 eV within a host all had the right sign. Ten widths in GaN were within 11% on average, but their order was unreliable.", "cross_sections": "Missed badly. 30 of 44 got a value. The 16 that release under three times their relaxation energy were off by a median factor of 10, and by up to 10⁵. The other 14 were off by a median factor of about 6,000, and by up to 10¹⁰ or more, nearly all too low, as were all 7 at attractive centres.", "barriers": "Missed. The cross-sections' own had a value for only 11, which missed by 0.02 eV on average, or as much as their size. Of the 16 classical barriers on the curves, 8 were under 0.1 eV, and the rest were 0.12 to 2.3 eV. So a high barrier or a small cross-section here doesn't show that the real capture is slow."}, "known_error": "A random sample, of 69 levels of 25 defects, was repeated in HSE06 in a cell about twice as large, at one k-point. In gaps over 2 eV the levels moved by 0.3% of the gap on average, the relaxation energies by 1.5% of their mean and the barriers by 5% of theirs. In narrower gaps those were 1.3%, 7% and 27%, the last mostly in a few cases. Cross-sections typically moved under twofold, but at worst by over 10⁵ (in Ge). By the later, fuller set of those repeats, about one in nine distances between the minima, and one in seven Huang–Rhys factors, moved by 10% or more. Searching 26 crossings in all coordinates changed their barriers by about 20% of their mean, and lowered 5 by over 0.1 eV. In a small cell, VASP's HSE06 repeated 172 sums of the two relaxation energies to 0.3% of their mean in the wider gaps, and to 0.5% in the narrower. In one more it ended in another electronic state, and was 55% higher. A barrier that rests on an extended curve is rough. Searching 61 defects again, with three times the random moves, found a lower state at 7 of their 183 stable charges (4%).", "definitions": "Q is the mass-weighted distance along the straight line from the higher charge's minimum (x = 0) to the lower's (x = 1). A charge's relaxation energy is its energy at the other's structure above its own minimum. Its phonon energy is from the cell's curvature along Q about that minimum, and its Huang–Rhys factor counts the phonons in its relaxation. A barrier on the curves is the least classical energy at which the two states meet, with the carrier at its band's edge. Tunnelling or a crossing off the line can make a real activation energy far lower, and a repulsive centre's field adds to it. Marcus's is (released − λ)²/4λ, for the mean relaxation energy λ, where the two are within twofold. A capture is inverted if it releases more than the final charge's relaxation energy. Light's energies are vertical ones, between the level and that band's edge. They're given where they lie in the gap and both charges keep the carrier on the defect, and don't show that it glows. A width is at half height, for a Gaussian. It takes one vibration along the line for all those in the cell, and so is narrower than they would give wherever soft and stiff ones both take part. A cross-section is for direct capture by many phonons alone, into one final structure, and is the coefficient over √(3kT/m), with the density-of-states mass. It leaves out capture through excited or hydrogen-like states, other vibrations, Auger capture and light, so a real one can be far larger. The carrier is taken to be in its band, though many oxides trap holes by themselves. A host's atom between the sites, with an empty site beside it, has sometimes just swung aside by about 1 Å, with its bonds whole. A small v is a vacancy.", "notes_with_values_in_HSE06_unless_they_name_another_method": ["In this host HSE06 traps a hole with no defect, about 0.24 eV from its band's edge. So a defect binds one only by as much as its level is deeper than that.", "Some of these results are doubtful; see the notes after them."], "band_gap_eV": {"HSE06": 4.21, "DD-r²SCAN": 5.54, "HISS": 5.39, "r²SCAN": 3.02}, "level_above_valence_band_eV": {"HSE06": 0.47, "DD-r²SCAN": 1.31, "HISS": 1.16, "r²SCAN": -0.36}, "distance_between_the_minima_u½Å": {"HSE06": 3.46, "DD-r²SCAN": 3.57, "HISS": 3.73, "r²SCAN": 2.83}, "longest_move_of_an_atom_Å": {"HSE06": 0.32, "DD-r²SCAN": 0.36, "HISS": 0.35, "r²SCAN": 0.27}, "part_of_each_relaxation_energy_from_ions_beyond_the_cell_eV": 0.3, "states": [{"charge": 2, "net_spin_μB": 3, "structure_in_HSE06": "One Be lies 0.37 Å from a 4-fold site of Ga, with 4 O at 1.58 to 1.84 Å. One Li lies on a 4-fold site of Ga, with 4 O at 1.81 to 2.01 Å. Those two atoms are 3.17 Å apart. Of the host's other atoms, these have drawn together: O–O from 2.81 to 1.46 Å.", "relaxation_is_a_rough_one_from_an_extended_curve_in": "HSE06, DD-r²SCAN and r²SCAN", "relaxation_energy_eV": {"HSE06": 1.33, "DD-r²SCAN": 1.67, "HISS": 1.76, "r²SCAN": 0.68}, "phonon_energy_meV": {"HSE06": 29, "DD-r²SCAN": 30, "HISS": 30, "r²SCAN": 25}, "Huang_Rhys_factor": {"HSE06": 39.0, "DD-r²SCAN": 49.0, "HISS": 52.0, "r²SCAN": 19.0}}, {"charge": 1, "net_spin_μB": 2, "structure_in_HSE06": "One Be lies on a 4-fold site of Ga, with 3 O at 1.61 to 1.65 Å. One Li lies on a 4-fold site of Ga, with 4 O at 1.82 to 1.99 Å. Those two atoms are 3.43 Å apart. Of the host's other atoms, these have drawn together: O–O from 2.81 to 1.46 Å.", "relaxation_energy_eV": {"HSE06": 1.53, "DD-r²SCAN": 1.8, "HISS": 1.92, "r²SCAN": 1.0}, "phonon_energy_meV": {"HSE06": 37, "DD-r²SCAN": 38, "HISS": 38, "r²SCAN": 36}, "Huang_Rhys_factor": {"HSE06": 37.0, "DD-r²SCAN": 44.0, "HISS": 46.0, "r²SCAN": 23.0}}], "electron_capture": {"reaction": "Be_Ga–Li_Ga(+2) + e⁻ → Be_Ga–Li_Ga(+1)", "centre": "attractive", "energy_released_eV": {"HSE06": 3.73, "DD-r²SCAN": 4.24, "HISS": 4.23, "r²SCAN": 3.38}, "barrier_rests_on_an_extended_curve_in": "HSE06, DD-r²SCAN, HISS and r²SCAN", "barrier_on_the_curves_eV": {"r²SCAN": "over 2.5"}, "Marcus's_barrier_eV": {"HSE06": 0.93, "DD-r²SCAN": 0.9, "HISS": 0.78, "r²SCAN": 1.94}, "emitted_light_eV": {"HSE06": 2.21, "DD-r²SCAN": 2.43, "HISS": 2.32, "r²SCAN": 2.38}, "its_width_at_0_K_eV": {"DD-r²SCAN": 0.57, "HISS": 0.58, "r²SCAN": 0.42}, "doubts_on_the_cross_section": "The coupling was taken at a minimum beyond the stretch over which the curves follow one orbital, so it may be another orbital's. An attractive centre often captures much faster through its hydrogen-like states.", "direct_multiphonon_cross_section_at_300_K_cm²": {"HSE06": 4.5e-24, "DD-r²SCAN": "under 1e-24", "HISS": "under 1e-24", "r²SCAN": "under 1e-24"}, "in_HSE06": {"coupling_eV_per_u½Å": 0.0075, "coupling_taken_at": "Be_Ga–Li_Ga(+2)", "Sommerfeld_factor_at_300_K": 15.0, "coefficient_at_300_K_cm³_per_s": 1e-16, "cross_section_cm²": {"150 K": "under 1e-24", "450 K": 1.3e-22}, "its_activation_energy_near_300_K_eV": 0.19}}, "hole_capture": {"reaction": "Be_Ga–Li_Ga(+1) + h⁺ → Be_Ga–Li_Ga(+2)", "centre": "repulsive", "energy_released_eV": {"HSE06": 0.47, "DD-r²SCAN": 1.31, "HISS": 1.16, "r²SCAN": -0.36}, "barrier_rests_on_an_extended_curve_in": "DD-r²SCAN and r²SCAN", "barrier_on_the_curves_eV": {"DD-r²SCAN": 0.02, "HISS": 0.07}, "Marcus's_barrier_eV": {"HSE06": 0.16, "DD-r²SCAN": 0.03, "HISS": 0.06, "r²SCAN": 0.43}, "absorbed_light_that_frees_the_carrier_eV": {"HSE06": 2.0, "DD-r²SCAN": 3.11, "HISS": 3.07, "r²SCAN": 0.64}, "doubts_on_the_cross_section": "The coupling was taken at a minimum beyond the stretch over which the curves follow one orbital, so it may be another orbital's. A point charge overstates the repulsion of so heavy or weakly screened a carrier.", "direct_multiphonon_cross_section_at_300_K_cm²": {"HSE06": 5.4e-23, "DD-r²SCAN": 2.2e-20, "HISS": 4.8e-21, "r²SCAN": "under 1e-24"}, "its_range_among_the_hybrids_in_decades": 2.6, "in_HSE06": {"coupling_eV_per_u½Å": 0.0087, "coupling_taken_at": "Be_Ga–Li_Ga(+2)", "Sommerfeld_factor_at_300_K": 1.4e-05, "coefficient_at_300_K_cm³_per_s": 3.3e-16, "cross_section_cm²": {"150 K": "under 1e-24", "450 K": 1.4e-21}, "its_activation_energy_near_300_K_eV": 0.23}}, "agreement_between_methods": {"the_level_lies": {"in the gap's lower half": "HSE06, DD-r²SCAN and HISS", "outside the gap": "r²SCAN"}, "the_lower_barrier_on_the_curves_is": {"the hole's": "HSE06, DD-r²SCAN, HISS and r²SCAN"}, "the_electron's_capture_is": {"inverted": "HSE06, DD-r²SCAN, HISS and r²SCAN"}, "the_hole's_capture_is": {"not inverted": "HSE06, DD-r²SCAN, HISS and r²SCAN"}, "range_of_λ_among_the_hybrids_as_percent_of_its_mean": 25}, "atoms_in_HSE06": {"orbital_that_takes_the_carrier": "By Löwdin's projections at x = 0.5 and one k-point, which can make like atoms differ, it has 77% on O3 (mostly p), and 2% on the half of the atoms that is furthest from the defect.", "bonds_and_near_distances_that_change_most_Å_from_+2_to_+1": ["Ga1–O3 2.362 → 1.950", "O5–Be1 1.842 → 2.174", "Ga1–O10 2.008 → 2.281", "O3–Ga2 2.185 → 1.962", "Ga2–O11 2.004 → 2.177", "O3–Be1 1.744 → 1.608"], "columns": "atom | place at x = 0, in Å from the defect's middle | move to x = 1, in Å | moments at x = 0 and 1, in μB | Bader charges likewise", "nearest_atoms": ["Be1 | -0.78 -0.03 -1.38 | -0.13 -0.10 -0.28 | 0.02 0.00 | 1.76 1.76", "Li1 | 0.78 0.03 1.38 | -0.04 0.00 -0.03 | 0.01 0.01 | 0.89 0.89", "O1 | -2.07 0.03 -0.48 | 0.00 0.00 -0.07 | 0.01 0.00 | -1.46 -1.47", "O2 | 0.15 -1.34 -1.19 | -0.03 -0.02 -0.05 | 0.27 0.33 | -1.29 -1.24", "O3 | -0.99 0.13 -3.10 | -0.06 -0.08 -0.15 | 0.88 0.01 | -0.84 -1.48", "O4 | 2.16 0.07 0.21 | -0.01 -0.01 0.00 | 0.00 0.00 | -1.36 -1.36", "O5 | 0.06 1.51 -0.81 | 0.06 0.08 -0.01 | 0.00 0.00 | -0.77 -0.73", "O6 | -0.29 -1.50 1.11 | 0.00 -0.01 -0.08 | 0.67 0.59 | -0.91 -0.97", "O7 | 1.01 0.04 3.31 | -0.01 0.01 -0.01 | 0.87 0.87 | -0.78 -0.78", "O8 | -0.21 1.61 0.62 | 0.02 0.03 -0.01 | 0.00 0.00 | -0.72 -0.73", "Ga1 | -0.79 -1.56 -4.74 | -0.04 0.15 0.22 | 0.00 0.00 | 2.04 2.04", "Ga2 | -0.81 1.62 -4.69 | -0.03 -0.11 0.15 | 0.01 0.00 | 2.05 2.05", "O9 | 1.05 -1.46 -4.29 | 0.03 -0.02 -0.05 | 0.02 0.00 | -1.33 -1.34", "O10 | -0.68 -3.01 -6.12 | -0.01 -0.03 0.01 | 0.01 0.01 | -1.35 -1.34", "O11 | -0.66 3.07 -6.06 | 0.00 0.01 0.02 | 0.00 0.00 | -1.34 -1.34"]}, "curves_in_HSE06": {"columns": "x | Q in u½Å | the cell's energy in eV above its own minimum, of Be_Ga–Li_Ga(+2) | of Be_Ga–Li_Ga(+1). Brackets mark a point that the curve leaves out, as one charge's electrons are changing their state there or before it, and a dash one that wasn't obtained.", "points": ["-1.27 | -4.39 | 2.649 | –", "-0.98 | -3.39 | 1.441 | –", "-0.67 | -2.34 | 0.630 | –", "-0.35 | -1.20 | 0.155 | (1.463)", "0.00 | 0.00 | 0.000 | (1.228)", "0.25 | 0.86 | 0.074 | 0.801", "0.50 | 1.73 | 0.286 | 0.393", "0.75 | 2.59 | 0.604 | 0.108", "1.00 | 3.46 | (0.812) | 0.000", "1.29 | 4.47 | (0.990) | 0.187", "1.51 | 5.23 | – | 0.638", "1.73 | 5.97 | – | 1.444", "1.93 | 6.68 | – | 2.652"]}, "host_crystal": {"primitive_cell_Å": ["0.0000 3.0398 0.0000", "-1.3888 0.0000 5.6410", "6.1283 -1.5199 0.0022"], "supercell_matrix": [[-2, -2, -1], [-4, 1, 0], [1, -1, -2]], "nearest_image_Å": 12.6, "means_over_directions_in_r²SCAN": {"optical_permittivity": 3.78, "static_permittivity": 11.0, "mean_longitudinal_optical_phonon_meV": 80}, "masses_of_one_band_and_valley_in_HSE06": {"electron": {"density_of_states": 0.27, "harmonic_mean": 0.27}, "hole": {"density_of_states": 3.7, "harmonic_mean": 3.6}}}, "notes_on_the_results": {"notes_with_values_in_HSE06_unless_they_name_another_method": ["In the search for starts Be_Ga–Li_Ga(+2) had another spin within 0.1 eV, so its spin is undecided.", "In HSE06 the carrier changes its orbital on the defect between the minima. The curves keep to one orbital, so barriers beyond that change are less sure.", "In r²SCAN the level lies outside the gap, so one of the two charges would give up its carrier to a band."]}, "run_times": ["HSE06 relaxation and search for lower electronic states in our DFT code, 3 runs (170 atoms): 34 to 41 s each on one H100.", "HSE06 in our DFT code: both charges' relaxations, the points of both curves, and the searches for lower electronic states (170 atoms): 270 s on one H100.", "HSE06 relaxation of the perfect supercell, and band edges in the primitive cell, in our DFT code (170 atoms): 19 s on one H200.", "HSE06 electron–phonon couplings with the band edges in our DFT code (170 atoms): 119 s on one H100.", "DD-r²SCAN in our DFT code: both charges' relaxations, the points of both curves, and the searches for lower electronic states (170 atoms): 498 s on one H100.", "DD-r²SCAN relaxation of the perfect supercell, and band edges in the primitive cell, in our DFT code (170 atoms): 17 s on one H200.", "HISS in our DFT code: both charges' relaxations, the points of both curves, and the searches for lower electronic states (170 atoms): 457 s on one H100.", "HISS relaxation of the perfect supercell, and band edges in the primitive cell, in our DFT code (170 atoms): 51 s on one H200.", "r²SCAN in our DFT code: both charges' relaxations, the points of both curves, and the searches for lower electronic states (170 atoms): 1,878 s on 32 vCPUs (Intel Xeon Platinum 8488C).", "r²SCAN relaxation of the perfect supercell, and band edges in the primitive cell, in our DFT code (170 atoms): 20 s on 32 vCPUs (AMD EPYC)."]}